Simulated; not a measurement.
{"film": "amorphous CaMgSi₂O₆", "guest": "Ir", "method": "Plane-wave PAW DFT in our DFT code, at Γ, in fixed periodic cells with one added atom of the guest. Many starts were proposed by a learned potential, and r²SCAN found every structure here, with a cutoff of 330 eV, coarse grids and a held total spin. Energies are single points at those structures, with a free spin and the program's search for lower electronic states, in r²SCAN, r²SCAN+rVV10 and PBEsol at 570 eV, and in HSE06 and DD-PBE0 at 510 eV. (The cutoffs are smooth, and the program's warnings quote their upper ends, 10% higher.) Another method may prefer another site, spin or path than r²SCAN's. DD-PBE0 is PBE0 with 1/ε∞ of exact exchange, here 0.38. A full shell with a wide gap was tested for a magnetic state only in r²SCAN. There is no spin–orbit coupling, and no thermal or zero-point term. A cell's highest filled and lowest empty Kohn–Sham levels are given where they lie at the guest, shifted for its images, which can put them outside the gap.", "cells": "The film is modelled by 6 periodic cells, with no surface, which were chosen from 8 for a low energy, a wide gap and few dangling bonds. First the learned potential PET-MAD-S 1.6 quenched them from the melt at a median rate of about 70 K/ps, with springs to keep hot anions from pairing. r²SCAN, in an earlier build of our DFT code, then aged each by keeping whichever of over 100 local disturbances lowered it, and r²SCAN+rVV10 relaxed it to zero stress. This record uses 2 of them.", "check_against_measurements": "We found no measured energy of solution or charge level to check these against. Ten ions' bonds in silica, two silicate glasses and As₂Se₃ were a mean of 3.7% from those in X-ray absorption, and mostly too long, which missed our mark of 3%. The measured ions have compensating charges nearby, which these lack, and six are in a glass of another composition.", "known_errors": "Cells scatter by a median 0.14 eV, and in 10 trials another seed's first search moved the stablest energy by a mean of 0.15 eV (each about 6% of a typical one), and at worst by 0.65 eV. In cells four times as large, 9 energies at charge +1 moved by a mean of 0.02 eV (about 1%), 16 at +2 by 0.10 eV (2%), and 10 at higher charges by 0.25 eV (5%), and at worst by 0.53 eV. About a tenth of charged sites have a potential that is centred away from the guest, and can be further off. VASP's r²SCAN, at the same structures, differed from 21 energies of solution by a mean of 0.04 eV (1.5%). A search twice as hard found a site over 0.1 eV lower for 16 of 81 charges, and ended that much higher for 3. Real films have rarer and deeper sites, and other defects, than a few small cells do, and their density may differ.", "film_alone": {"atoms_in_a_cell": {"Ca": 11, "Mg": 11, "O": 66, "Si": 22}, "density_g_per_cm3": 2.88, "r²SCAN_permittivity_at_Γ_as_a_median_of_three_cells": {"static": 7.91, "optical": 2.63}, "gap_at_Γ_eV": {"r²SCAN": 4.8, "r²SCAN+rVV10": 4.7, "PBEsol": 4.13, "HSE06": 5.9, "DD-PBE0": 7.95}}, "definitions": "An energy of solution is that of moving one atom from its own crystal (fcc Ir, relaxed in each semilocal method on a dense mesh), or from the vacuum, to the lowest site found in a cell. Any electrons go to or from the middle of that method's gap. A real contact sets another Fermi level, and each eV higher adds the charge × 1 eV, so a negative energy needn't mean that the metal dissolves. A charge is the whole cell's, and needn't be the guest's oxidation state. Its images are corrected by Kumagai and Oba's scheme. Charges from −1 to +3 were tried. A learned potential relaxed over 100 starts in a cell, in its voids and its bonds, and at each charge r²SCAN relaxed the lowest few and some others. In cell 1 r²SCAN also started from low sites found there for Ni, Ru and Mo. In cell 2 r²SCAN also started from low sites found there for Mo, Co and Ru. The guest replaces no atom, so a slow reaction with the film could end lower. A charge has values only if r²SCAN leaves no loose electron, hole or spin in the film in at least half of the cells, though the film's own bonds may take up or give a pair of electrons. A level under 0 or over the gap lies in a band. Two of the film's atoms count as bonded up to 0.33 Å over their covalent radii's sum, unless both are Si, Ge, B or P and they share two or more N, O or C neighbours. A bond is listed as broken or made only if their distance also changes by over 0.5 Å, and a metal's contacts with metals, Si or Ge aren't listed.", "stablest_charge_at_mid-gap": {"r²SCAN": "+1", "r²SCAN+rVV10": "+1", "PBEsol": "+1", "HSE06": "+1", "DD-PBE0": "+2"}, "its_mean_energy_of_solution_eV": {"from_its_crystal": {"r²SCAN": 3.09, "r²SCAN+rVV10": 3.03, "PBEsol": 3.21}, "from_the_free_atom": {"r²SCAN": -4.02, "r²SCAN+rVV10": -4.55, "PBEsol": -5.16, "HSE06": -3.76, "DD-PBE0": -3.82}}, "references'_moments_μB": {"the_free_atom": 3.0}, "mean_charge_levels_over_the_valence_edge_eV": {"r²SCAN": {"+3/+2": 1.65, "+2/+1": 1.81, "+1/−1": 2.88}, "r²SCAN+rVV10": {"+3/+2": 1.67, "+2/+1": 1.79, "+1/−1": 2.88}, "PBEsol": {"+3/+1": 1.48, "+1/−1": 2.58}, "HSE06": {"+3/+2": 2.52, "+2/+1": 2.71, "+1/−1": 3.76}, "DD-PBE0": {"+3/+2": 3.74, "+2/+1": 4.03, "+1/−1": 5.03}}, "methods_agree_on": {"the_stablest_charge": false, "the_sign_from_its_crystal": true, "the_sign_from_the_free_atom": true}, "by_charge": {"−1": {"mean_from_its_crystal_eV": {"r²SCAN": 4.04, "r²SCAN+rVV10": 4.1, "PBEsol": 4.24}, "mean_from_the_free_atom_eV": {"r²SCAN": -3.06, "r²SCAN+rVV10": -3.48, "PBEsol": -4.13, "HSE06": -2.15, "DD-PBE0": -1.65}, "r²SCAN_lowest_sites": {"cell 1": {"from_its_crystal_eV": 4.26, "charge_correction_in_that_eV": 0.2, "film's_bonds_changed": {"broken": {"Ca–O": 20, "Mg–O": 12, "Si–O": 4}, "made": {"Ca–O": 18, "Mg–O": 14, "Si–O": 3}}, "neighbours_Å": "O 2.00, O 2.15, Si 2.20, O 2.47, Ca 2.73", "guest's_Bader_charge_e": -0.77, "cell's_moment_μB": 0, "highest_filled_level": {"over_the_film's_valence_edge_eV": 3.13, "share_on_the_guest": 0.69}, "atoms_within_3.6_Å_of_the_guest_xyz": "O -0.63 -1.75 -0.73; O 1.43 1.33 0.90; Si -1.99 0.75 -0.56; O 2.25 -0.83 -0.60; Si 2.60 0.65 -0.06; Ca 0.63 -0.80 -2.53; Mg -2.29 -1.94 0.35; O -1.85 1.42 -2.13; O 1.56 -2.27 1.62; O -2.64 -0.49 1.76; O -3.14 -0.43 -0.81; Ca 0.47 3.27 0.10; Ca 0.96 -3.27 -0.60; Mg 0.56 -1.39 3.13; O -0.69 0.92 3.28; O -2.91 1.96 0.19; O 2.89 1.60 -1.39"}, "cell 2": {"from_its_crystal_eV": 3.83, "charge_correction_in_that_eV": 0.26, "film's_bonds_changed": {"broken": {"Mg–O": 1, "Si–O": 2}, "made": {"Mg–O": 1}}, "neighbours_Å": "O 2.03, Si 2.17, O 2.17, Mg 2.67, Ca 3.74", "guest's_Bader_charge_e": -0.82, "cell's_moment_μB": 0, "highest_filled_level": {"over_the_film's_valence_edge_eV": 2.84, "share_on_the_guest": 0.79}, "atoms_within_3.6_Å_of_the_guest_xyz": "O 0.37 -1.27 1.54; Si 0.35 1.79 1.17; O -0.03 1.74 -1.30; Mg -2.27 -0.39 1.35; O -0.11 -2.60 -0.72; Si 1.95 -1.38 1.86; O 1.59 2.67 0.72; O -1.02 2.82 1.17; O 0.58 1.50 2.81; Si -1.36 2.13 -2.06; Mg -0.52 -3.05 1.25; Mg 1.93 -2.61 -0.86; O -2.60 1.94 -0.96; O 3.00 -0.15 1.61; O -3.28 -0.91 -0.40; O 2.54 -1.24 -2.01; Mg 1.60 2.85 -1.27; O 3.03 1.34 -1.38"}}}, "0": {"mean_from_its_crystal_eV": {"r²SCAN": 3.6, "r²SCAN+rVV10": 3.61, "PBEsol": 3.94}, "mean_from_the_free_atom_eV": {"r²SCAN": -3.5, "r²SCAN+rVV10": -3.97, "PBEsol": -4.43, "HSE06": -2.87, "DD-PBE0": -2.66}, "r²SCAN_lowest_sites": {"cell 1": {"from_its_crystal_eV": 3.6, "film's_bonds_changed": {"broken": {"Ca–O": 20, "Mg–O": 12, "Si–O": 4}, "made": {"Ca–O": 19, "Mg–O": 14, "Si–O": 3}}, "neighbours_Å": "O 1.89, O 2.10, Si 2.23, O 2.53, Ca 2.90", "guest's_Bader_charge_e": -0.31, "cell's_moment_μB": 1.0, "guest's_Hirshfeld_moment_μB": 0.72, "highest_filled_level": {"over_the_film's_valence_edge_eV": 2.05, "share_on_the_guest": 0.54}, "lowest_empty_level": {"over_the_film's_valence_edge_eV": 3.1, "share_on_the_guest": 0.66}, "atoms_within_3.6_Å_of_the_guest_xyz": "O -0.64 -1.69 -0.52; O 1.38 1.42 0.71; Si -2.00 0.80 -0.58; O 2.32 -0.71 -0.72; Si 2.65 0.75 -0.15; Ca 0.86 -0.69 -2.69; O 1.56 -2.13 1.56; Mg -2.41 -1.90 0.42; O -1.75 1.46 -2.12; O -2.61 -0.36 1.72; O -3.13 -0.37 -0.82; O -0.56 0.95 3.18; Mg 0.60 -1.29 3.14; O -2.83 2.05 0.17; Ca 0.98 -3.31 -0.67; Ca 0.53 3.50 0.09"}, "cell 2": {"from_its_crystal_eV": 3.59, "film's_bonds_changed": {"broken": {"Mg–O": 1, "Si–O": 2}, "made": {"Mg–O": 1}}, "neighbours_Å": "O 1.94, O 2.06, Si 2.20, Mg 2.92", "guest's_Bader_charge_e": -0.24, "cell's_moment_μB": 1.0, "guest's_Hirshfeld_moment_μB": 0.83, "highest_filled_level": {"over_the_film's_valence_edge_eV": 1.33, "share_on_the_guest": 0.66}, "lowest_empty_level": {"over_the_film's_valence_edge_eV": 2.42, "share_on_the_guest": 0.76}, "atoms_within_3.6_Å_of_the_guest_xyz": "O 0.50 -1.31 1.34; O -0.03 1.64 -1.26; Si 0.36 1.79 1.22; O -0.05 -2.68 -0.75; Mg -2.50 -0.49 1.43; Si 2.05 -1.49 1.84; O 1.61 2.60 0.72; O -1.03 2.75 1.19; Si -1.37 2.05 -2.04; O 0.60 1.41 2.82; O -2.58 1.83 -0.91; Mg -0.49 -3.13 1.21; O -3.24 -0.97 -0.42; Mg 1.63 2.79 -1.28; O 3.09 -0.26 1.59; O 2.60 -1.29 -1.95; Mg 2.02 -2.75 -0.89; O 3.06 1.30 -1.35; Si -2.55 2.45 0.64"}}}, "+1": {"mean_from_its_crystal_eV": {"r²SCAN": 3.09, "r²SCAN+rVV10": 3.03, "PBEsol": 3.21}, "mean_from_the_free_atom_eV": {"r²SCAN": -4.02, "r²SCAN+rVV10": -4.55, "PBEsol": -5.16, "HSE06": -3.76, "DD-PBE0": -3.77}, "r²SCAN_lowest_sites": {"cell 1": {"from_its_crystal_eV": 2.71, "charge_correction_in_that_eV": 0.14, "film's_bonds_changed": {"broken": {"Ca–O": 19, "Mg–O": 13, "Si–O": 3}, "made": {"Ca–O": 19, "Mg–O": 11, "Si–O": 3}}, "neighbours_Å": "O 1.99, O 2.04, O 2.14, O 2.15, Ca 3.02", "guest's_Bader_charge_e": 0.29, "cell's_moment_μB": 0, "highest_filled_level": {"over_the_film's_valence_edge_eV": 1.73, "share_on_the_guest": 0.73}, "atoms_within_3.6_Å_of_the_guest_xyz": "O -0.68 1.44 -1.20; O 1.70 0.06 -1.13; O 1.34 -1.37 0.95; O -1.92 0.37 0.88; Mg 0.51 -0.58 2.69; Mg -2.54 -1.21 -0.13; Si 2.49 1.42 -0.62; O 1.64 2.44 0.28; Ca 0.92 -2.56 -1.31; Si -2.27 1.66 -1.35; Si -1.80 0.80 2.45; Ca 0.49 0.39 -3.09; O -0.65 1.91 2.70; Si 1.16 -2.93 1.44; O -3.21 0.35 -1.40; O -1.35 -0.53 3.26"}, "cell 2": {"from_its_crystal_eV": 3.46, "charge_correction_in_that_eV": 0.19, "film's_bonds_changed": {"broken": {"Ca–O": 2, "Mg–O": 4, "Si–O": 3}, "made": {"Ca–O": 3, "Mg–O": 6, "Si–O": 1}}, "neighbours_Å": "O 2.05, O 2.08, O 2.13, O 2.15, Si 2.29", "guest's_Bader_charge_e": 0.34, "cell's_moment_μB": 0, "highest_filled_level": {"over_the_film's_valence_edge_eV": 0.68, "share_on_the_guest": 0.66}, "lowest_empty_level": {"over_the_film's_valence_edge_eV": 3.23, "share_on_the_guest": 0.49}, "atoms_within_3.6_Å_of_the_guest_xyz": "O -0.78 0.40 1.85; O -0.19 2.01 -0.49; O 1.04 0.10 -1.86; O -0.49 -2.07 0.32; Si 1.92 -0.72 1.02; Si 2.60 0.25 -1.42; Si -0.11 1.84 2.34; O 2.90 -1.02 -0.36; Si -1.65 2.40 -1.07; Ca -0.72 -0.76 -2.97; O -1.90 1.28 -2.24; O 1.74 -2.21 1.65; O 2.83 1.58 -0.43; O 1.17 2.53 1.72; Si -1.05 -3.12 -0.80; Mg 1.40 3.10 -0.17; O -2.75 2.00 0.12; O -3.33 -0.71 0.52; O 2.81 0.14 2.07; Mg -2.62 -0.28 2.43; Mg -0.27 -2.54 2.53"}}}, "+2": {"mean_from_its_crystal_eV": {"r²SCAN": 3.68, "r²SCAN+rVV10": 3.59, "PBEsol": 3.86}, "mean_from_the_free_atom_eV": {"r²SCAN": -3.42, "r²SCAN+rVV10": -3.99, "PBEsol": -4.52, "HSE06": -3.52, "DD-PBE0": -3.82}, "r²SCAN_lowest_sites": {"cell 1": {"from_its_crystal_eV": 3.35, "charge_correction_in_that_eV": 0.68, "film's_bonds_changed": {"broken": {"Ca–O": 21, "Mg–O": 14, "Si–O": 3}, "made": {"Ca–O": 17, "Mg–O": 13, "Si–O": 3}}, "neighbours_Å": "O 1.97, O 1.99, O 2.02, O 2.04, Ca 3.15", "guest's_Bader_charge_e": 0.87, "cell's_moment_μB": 1.0, "guest's_Hirshfeld_moment_μB": 0.76, "highest_filled_level": {"over_the_film's_valence_edge_eV": 0.79, "share_on_the_guest": 0.7}, "lowest_empty_level": {"over_the_film's_valence_edge_eV": 1.75, "share_on_the_guest": 0.69}, "atoms_within_3.6_Å_of_the_guest_xyz": "O -0.73 1.33 -1.26; O 1.62 0.15 -1.14; O -1.78 0.15 0.93; O 1.24 -1.18 1.12; Si 2.47 1.48 -0.62; O 1.60 2.50 0.28; Mg -2.84 -1.18 -0.09; Mg 0.49 -0.64 2.97; Ca 0.92 -2.64 -1.45; Si -1.82 0.70 2.49; Si -2.29 1.70 -1.37; Ca 0.48 0.43 -3.16; O -0.65 1.77 2.74; Si 1.10 -2.82 1.40; O -0.01 -3.46 0.47; Mg 1.44 2.32 2.27; O -3.27 0.42 -1.33"}, "cell 2": {"from_its_crystal_eV": 4.01, "charge_correction_in_that_eV": 0.53, "film's_bonds_changed": {"broken": {"Ca–O": 1, "Mg–O": 4, "Si–O": 2}, "made": {"Mg–O": 5, "Si–O": 1}}, "neighbours_Å": "O 2.03, O 2.03, O 2.07, O 2.08", "guest's_Bader_charge_e": 0.96, "cell's_moment_μB": 1.0, "guest's_Hirshfeld_moment_μB": 0.8, "highest_filled_level": {"over_the_film's_valence_edge_eV": 0.92, "share_on_the_guest": 0.72}, "lowest_empty_level": {"over_the_film's_valence_edge_eV": 1.89, "share_on_the_guest": 0.73}, "atoms_within_3.6_Å_of_the_guest_xyz": "O -0.20 1.98 -0.36; O 1.09 0.16 -1.71; O -0.74 0.39 1.90; O -0.20 -2.03 0.42; Ca -0.78 -0.63 -2.74; Si 2.69 0.14 -1.24; Si -0.07 1.82 2.41; Si -1.63 2.47 -0.93; O 2.84 1.49 -0.22; Si -0.86 -3.02 -0.73; O 1.25 2.45 1.84; O -1.89 1.54 -2.25; Mg 1.41 3.06 -0.06; O 3.13 -1.22 -0.59; O -3.37 -0.55 0.63; O -2.77 2.11 0.20; Mg -0.13 -2.61 2.45"}}}, "+3": {"mean_from_its_crystal_eV": {"r²SCAN": 4.43, "r²SCAN+rVV10": 4.27, "PBEsol": 4.39}, "mean_from_the_free_atom_eV": {"r²SCAN": -2.67, "r²SCAN+rVV10": -3.3, "PBEsol": -3.99, "HSE06": -3.09, "DD-PBE0": -3.58}, "r²SCAN_lowest_sites": {"cell 1": {"from_its_crystal_eV": 4.36, "charge_correction_in_that_eV": 1.36, "film's_bonds_changed": {"broken": {"Ca–O": 8, "Mg–O": 1}, "made": {"Ca–O": 5, "Mg–O": 1}}, "neighbours_Å": "O 2.04, O 2.07, O 2.09, O 2.10, O 2.17, O 2.18", "guest's_Bader_charge_e": 1.42, "cell's_moment_μB": 0, "highest_filled_level": {"over_the_film's_valence_edge_eV": 0.41, "share_on_the_guest": 0.62}, "lowest_empty_level": {"over_the_film's_valence_edge_eV": 3.14, "share_on_the_guest": 0.57}, "atoms_within_3.6_Å_of_the_guest_xyz": "O -0.81 -1.80 0.53; O 0.40 0.28 2.01; O 0.63 1.98 -0.21; O 2.00 -0.62 0.24; O -2.01 0.55 0.57; O -0.29 -0.28 -2.14; Si 1.98 -0.25 1.88; Mg -1.46 -0.75 2.32; Ca -1.03 2.27 1.79; Si -1.75 -0.94 -2.64; Ca 0.78 1.98 -2.64; Si -3.33 0.57 -0.45; O -2.94 -0.28 -1.77; Ca 1.62 -1.71 -2.53; Si -0.53 -3.39 0.66"}, "cell 2": {"from_its_crystal_eV": 4.5, "charge_correction_in_that_eV": 0.95, "film's_bonds_changed": {"broken": {"Ca–O": 12, "Mg–O": 7, "Si–O": 4}, "made": {"Ca–O": 13, "Mg–O": 12, "Si–O": 3}}, "neighbours_Å": "O 2.05, O 2.10, O 2.10, O 2.17, O 2.18, O 2.18", "guest's_Bader_charge_e": 1.4, "cell's_moment_μB": 0, "highest_filled_level": {"over_the_film's_valence_edge_eV": 0.19, "share_on_the_guest": 0.65}, "lowest_empty_level": {"over_the_film's_valence_edge_eV": 2.66, "share_on_the_guest": 0.6}, "atoms_within_3.6_Å_of_the_guest_xyz": "O 1.82 -0.83 -0.46; O -0.69 -1.55 1.24; O 0.73 1.50 -1.27; O -1.37 -0.68 -1.55; O -1.95 0.52 0.82; O 1.41 1.26 1.09; Si -2.25 -1.02 1.30; Si 1.85 2.09 -0.25; Mg -0.96 2.56 -1.17; O -0.67 3.10 0.67; Mg -1.65 1.98 2.04; Si 2.40 -1.14 -1.95; Si -2.33 -2.12 -1.35; Si -1.96 0.27 -2.88; O 1.58 -0.40 -3.14; O -3.08 -1.78 0.08; O -0.20 1.49 3.25"}}}}, "run_times": ["the guest's starting places, by geometry alone, 2 runs: 9 s each on 4 vCPUs (AMD EPYC 9755).", "relaxations with a learned potential, and not DFT, 20 runs (111 atoms): 7 to 46 s each on one shared H100.", "relaxations at each charge, in r²SCAN at the searches' cutoff, in our DFT code, 2 runs (111 atoms): 233 to 237 s each on one H100.", "relaxations at each charge, in r²SCAN at the searches' cutoff, in our DFT code, 13 runs (111 atoms): 483 to 1,877 s each on 4 vCPUs (AMD EPYC 9755).", "relaxations of the film with the guest taken out, in r²SCAN at the searches' cutoff, in our DFT code, 10 runs (110 atoms): 178 to 885 s each on 4 vCPUs (AMD EPYC 9755).", "single points in r²SCAN, with the search for lower states, in our DFT code, 10 runs (110 atoms): 63 to 393 s each on 8 vCPUs (AMD EPYC 9755).", "single points in r²SCAN, then r²SCAN+rVV10, then PBEsol, with the search for lower states, in our DFT code, 12 runs (110 to 111 atoms): 50 to 412 s each on 8 vCPUs (AMD EPYC, AMD EPYC 9755, Intel Xeon).", "single points in HSE06, then DD-PBE0, with the search for lower states, in our DFT code, 2 runs (110 atoms): 20 to 23 s each on one H200.", "single points in HSE06, then DD-PBE0, with the search for lower states, in our DFT code, 10 runs (111 atoms): 31 to 68 s each on one H100.", "the free atom in r²SCAN, in our DFT code (1 atoms): 272 s on 8 vCPUs (AMD EPYC).", "the free atom in r²SCAN+rVV10, in our DFT code (1 atoms): 353 s on 8 vCPUs (AMD EPYC).", "the free atom in PBEsol, in our DFT code (1 atoms): 389 s on 8 vCPUs (AMD EPYC).", "the free atom in HSE06, in our DFT code (1 atoms): 138 s on 8 vCPUs (AMD EPYC).", "the free atom in DD-PBE0, in our DFT code (1 atoms): 108 s on 8 vCPUs (AMD EPYC).", "the guest's own crystal, relaxed in r²SCAN, in our DFT code (1 atoms): 13 s on 8 vCPUs (AMD EPYC).", "the guest's own crystal, relaxed in r²SCAN+rVV10, in our DFT code (1 atoms): 15 s on 8 vCPUs (AMD EPYC).", "the guest's own crystal, relaxed in PBEsol, in our DFT code (1 atoms): 10 s on 8 vCPUs (AMD EPYC)."]}